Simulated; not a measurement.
{"formula": "Ca3ZnO4", "space_group": "Pmn2_1", "property": "spin–orbit splittings at the band edges", "method": {"name": "r²SCAN with spin–orbit coupling", "program": "dft", "known_error": "In our tests on 11 semiconductors with no atom heavier than tellurium, r²SCAN's split-off energies were typically 5% under the measured ones (in Carrier and Wei, arXiv:cond-mat/0403409), while its gaps are usually too narrow, and its spin splittings have had only one test against measurement (Sakano et al., arXiv:1205.3005)."}, "notes": ["The bands, and so the gap, were made self-consistent with spin–orbit coupling, with no atom moved.", "Coordinates of k are in the reciprocal axes of the conventional cell.", "The remaining notes are on the crystal's structure and ground state.", "The gap in r²SCAN is typically 20 to 30% too narrow, by our tests."], "caution": "The crystal's structure or ground state is in some doubt; see the notes after the results.", "values": {"r²SCAN_gap_without_the_coupling_eV": 2.93, "r²SCAN_gap_with_the_coupling_eV": 2.93, "valence_top_at": "zone-boundary point k = (0.5, 0.5, 0.5)", "conduction_bottom_at": "Γ", "valence_spin_splitting_meV": 0, "conduction_spin_splitting_meV": 0, "conduction_spin_splitting_coefficient_α_eV_Å": "under 0.05"}, "structure": {"cell": {"a": 7.629, "b": 6.614, "c": 4.788}, "sites": [["Ca", "2a", 0, 0.145, 0], ["Ca", "4b", 0.2483, 0.3285, 0.5002], ["Zn", "2a", 0, 0.8238, 0.4704], ["O", "2a", 0, 0.1318, 0.5076], ["O", "2a", 0, 0.819, 0.0384], ["O", "4b", 0.2354, 0.6782, 0.5083]], "relaxed_in": "r²SCAN", "starting_structure": "a calculated one from the Alexandria database"}, "ground_state": {"method": "r²SCAN", "program": "dft", "energy_above_hull_meV_per_atom": 122, "magnetic_order": "none"}, "notes_on_the_results": {"notes": ["Without the coupling, neither edge is a threefold level that lies clear of the other bands, so no split-off energy is given.", "Spins at the valence edge: the band's two branches lie within 1 meV of each other. At the zone-boundary point k = (0.5, 0.5, 0.5) the level is fourfold, or nearly, so no one linear coefficient describes it.", "Spins at the conduction edge: the band's two branches lie within 1 meV of each other. Near Γ they have no splitting that is linear in k, or one with a coefficient under 0.05 eV Å.", "The remaining notes are on the crystal's structure and ground state.", "Another structure of this formula, one built by analogy with a form of Ca₃CdO₄, in space group Cmmm, lies 36 meV per atom below the crystal."]}, "run_times": {"this_property": ["r²SCAN+SOC single point with band energies (16 atoms, 54 k-points, with a search for the band edges over many further k-points): 60 s on 16 vCPUs (AMD EPYC)."]}}